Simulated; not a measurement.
{"formula": "YbCo2Si2", "space_group": "I4/mmm", "property": "magnetic ordering temperature, exchange couplings and magnons", "method": {"name": "r²SCAN linear response, with a classical Monte Carlo", "program": "The DFT code and UppASD 6.0.2"}, "notes": ["The spins are turned slightly, with all the electrons free to relax, and the energy is mapped on E = −Σ J e·e over pairs of unit vectors, so a positive J favours parallel spins.", "The response is on a k-mesh of 1,728 points, with 62 empty bands and a smearing of 0.1 eV.", "The Curie–Weiss temperature is much rougher than an ordering temperature, and can have the wrong sign where couplings compete.", "The remaining notes are on the crystal's structure and ground state.", "r²SCAN binds trivalent Yb too weakly, by about 0.6 eV for each Yb atom beyond its usual error, and divalent YbCl₂ by 0.4, in our tests against measurement. It also puts Yb's filled 4f levels too high, which narrows the gap of a compound of divalent Yb or closes it."], "caution": "Some of these results are doubtful; see the notes after them.", "values": {"curie_temperature_K": null}, "structure": {"cell": {"a": 3.832, "c": 9.708}, "sites": [["Yb", "2a", 0, 0, 0], ["Co", "4d", 0, 0.5, 0.25], ["Si", "4e", 0, 0, 0.3707]], "relaxed_in": "r²SCAN", "starting_structure": "a calculated one from the Materials Project"}, "measured": ["The measured magnetic order of its Yb atoms is antiferromagnetic, k = (1/4, 1/4, 1), at 0.27 K, by neutron diffraction, on a single crystal (Mufti et al., arXiv:1607.01093, 2016).", "The measured Néel temperature of its Yb atoms is 1.75 K, by magnetisation measurements, on a single crystal (Pedrero et al., arXiv:1111.2929, 2011).", "A real order can be non-collinear, or repeat over a longer distance than any of the few arrangements that are calculated."], "ground_state": {"method": "r²SCAN", "program": "dft", "energy_above_hull_meV_per_atom": 0, "magnetic_order": "ferromagnetic", "kind_of_order_is_decided_in_this_method": false}, "notes_on_the_results": {"notes": ["Because of the f moments of Yb, none of the figures below is given as a value.", "In this calculation it is a metal. Its spins are Yb 0.33 μB, with what they induce around them. Spin–orbit coupling is left out, and the functional describes the f moments of Yb badly, so what follows may be far from the truth.", "The chief couplings in meV, each with the first atom's number of such neighbours: Yb–Yb +0.37 (4 at 3.83 Å), −0.06 (4 at 5.42 Å), +0.30 (8 at 5.56 Å), −0.05 (4 at 7.66 Å), −0.02 (16 at 7.76 Å), −0.04 (8 at 8.57 Å).", "All of one atom's couplings add up to: Yb +2.70 meV. The model fades them out between 7 and 14 Å, and each sum is of the faded ones, though the chief couplings are given whole.", "Cooled in UppASD, the model ends in a spiral with a period of about 22 Å, 0.10 meV per spin below this order. That gain is 7.1% of the cooled state's energy. In that state the Yb–Yb pairs at 3.83 Å that are parallel in this order have a mean cosine of +0.71, and the Yb–Yb pairs at 5.56 Å that are parallel in this order have a mean cosine of +0.86.", "In a classical Monte Carlo (UppASD) the cooled state orders at 6.0 K, against 11 K in mean field. That state isn't the collinear order that was calculated. Couplings from small turns may not hold so far from the calculated order, so they suggest only that turning some spins would lower it. Moments this small change their size as they turn, which the model leaves out, so the temperatures may be wrong by a factor of two or more. The Curie–Weiss temperature is +10 K.", "The remaining notes are on the crystal's structure and ground state.", "The magnetic order is undecided, since the lowest states are too close to rank with confidence. DFT often gives a metal weak moments that the real one lacks, so this one's may not be real.", "Spin–orbit coupling takes the ground state's density of states at the Fermi level from 0.81 to 1.06 per eV per atom. So large a change may come from a sharp peak, and is then unreliable.", "Spin–orbit coupling takes the ground state's largest spin moment from 0.36 to 0.23 μB."]}, "run_times": {"this_property": ["r²SCAN single point (5 atoms, 200 k-points, spin-polarised, light settings): 19 s on 4 vCPUs (AMD EPYC).", "r²SCAN single point with exchange couplings (5 atoms, 1,728 k-points, spin-polarised): 7.3 min on 16 vCPUs (AMD EPYC).", "UppASD, classical Heisenberg Monte Carlo temperature scan with the model's ground state (1 spin and 75 couplings per cell, supercells of some thousands of spins): 48 s on 16 vCPUs (AMD EPYC).", "Together these used 2.2 vCPU-hours."]}}